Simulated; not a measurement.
{"formula": "Y3CAs", "space_group": "Cmcm", "property": "altermagnetism and spin splitting", "method": {"name": "r²SCAN", "program": "dft", "known_error": "Its classing of a given order agreed with a second analysis for all 137 antiferromagnets in our tests, so it is as sure as the calculated order and structure."}, "notes": ["The remaining notes are on the crystal's structure and ground state.", "r²SCAN can give a metal moments that are too large, or that the real one lacks, and can choose the wrong order."], "structure": {"cell": {"a": 3.815, "b": 12.202, "c": 9.397}, "sites": [["Y", "4c", 0, 0.0649, 0.25], ["Y", "8f", 0, 0.3722, 0.0576], ["C", "4a", 0, 0, 0], ["As", "4c", 0, 0.7464, 0.25]], "relaxed_in": "r²SCAN", "starting_structure": "a calculated one from the Open Quantum Materials Database"}, "values": {"is_altermagnet": false, "largest_spin_moment_within_a_sphere_μB": 0.11}, "ground_state": {"method": "r²SCAN", "program": "dft", "energy_above_hull_meV_per_atom": 30, "magnetic_order": "antiferromagnetic"}, "notes_on_the_results": {"notes": ["In the calculated order, spins are opposed in all of the Y2–Y2 pairs at 3.30 Å and in none at 3.62 Å. An element's sites are numbered as they come in the structure. The real crystal's pattern can be another.", "It isn't an altermagnet, since a translation takes one spin's atoms to the other's, which makes the two spins' bands the same at every k-point. None of the orders that were searched is one."]}}